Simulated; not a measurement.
{"formula": "Ba3CuGa4", "space_group": "Pmmn", "property": "electric field gradients and quadrupole couplings", "method": {"name": "r²SCAN", "program": "dft", "known_error": "In our tests on 74 crystals, 83 quadrupole couplings of various elements lay typically 10% from the measured ones, and within 25% four times in five, though small ones can be far off."}, "notes": ["The gradients are for atoms at rest. Vzz is the tensor's principal value of largest size. A coupling is the size of eQVzz/h, for the isotope's tabulated quadrupole moment Q (Stone, IAEA, INDC(NDS)-0833, 2021). A site's number counts its element's sites in the structure's order."], "caution": "Some of these results are doubtful; see the notes after them.", "values": {"sites": {"Ba1": {"Vzz_1e21_V_per_m2": 22.4, "asymmetry": 0.66, "isotope": "137Ba", "quadrupole_coupling_size_MHz": 128, "highest_NQR_line_MHz": 68.4}, "Ba2": {"Vzz_1e21_V_per_m2": -10.2, "asymmetry": 0.15, "isotope": "137Ba", "quadrupole_coupling_size_MHz": 58.0, "highest_NQR_line_MHz": 29.1}, "Cu": {"Vzz_1e21_V_per_m2": -6.81, "asymmetry": 0.52, "Vzz_axis": "along c", "isotope": "63Cu", "quadrupole_coupling_size_MHz": 36.2, "highest_NQR_line_MHz": 18.9}, "Ga1": {"Vzz_1e21_V_per_m2": -1.57, "asymmetry": 0.36, "isotope": "69Ga", "quadrupole_coupling_size_MHz": 6.49, "highest_NQR_line_MHz": 3.31}, "Ga2": {"Vzz_1e21_V_per_m2": 6.42, "asymmetry": 0.42, "isotope": "69Ga", "quadrupole_coupling_size_MHz": 26.5, "highest_NQR_line_MHz": 13.7}}}, "structure": {"origin_choice": 2, "cell": {"a": 6.1, "b": 12.39, "c": 6.148}, "sites": [["Ba", "2a", 0.25, 0.25, 0.0346], ["Ba", "4e", 0.25, 0.5049, 0.6867], ["Cu", "2b", 0.25, 0.75, 0.8231], ["Ga", "4e", 0.25, 0.6402, 0.1791], ["Ga", "4f", 0.5195, 0.25, 0.5248]], "relaxed_in": "r²SCAN", "starting_structure": "a calculated one from the Alexandria database"}, "ground_state": {"method": "r²SCAN", "program": "dft", "energy_above_hull_meV_per_atom": 50, "magnetic_order": "none"}, "notes_on_the_results": {"notes": ["By Löwdin's projections, Cu's d orbitals hold 9.73 electrons, and dxy + dx²−y² − (dxz + dyz)/2 − dz² is +0.03, with z along the axis of Vzz. These counts move charge from anions to cations, so they compare only between sites with like neighbours, and to about 0.03 electron. A positive imbalance makes Vzz more positive, but uneven p orbitals, which aren't counted, often outweigh it.", "At Ba1, Ba2, Ga1 and Ga2, a coarser mesh of k-points may change the gradient by up to a quarter, or by 0.04 × 10²¹ V/m² where it is small."]}, "run_times": {"this_property": ["r²SCAN single point with electric field gradients, 2 runs (16 atoms): 12 s (196 k-points) and 31 s (448 k-points) on 16 vCPUs.", "r²SCAN single point (16 atoms, 196 k-points): 33 s on 16 vCPUs (Intel Xeon).", "Together these used 20 vCPU-minutes."]}}